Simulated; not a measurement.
{"formula": "Pd(SO4)2", "space_group": "C2/m", "property": "Seebeck coefficient against doping and temperature", "of": {"carriers": "electrons"}, "method": {"name": "Boltzmann equation at a constant relaxation time, on r²SCAN's bands with spin–orbit coupling and without rVV10", "program": "The DFT code and BoltzTraP2 26.3.1", "known_error": "In our only tests with gaps over 1 eV in r²SCAN, on three oxides and TiCoSb, whose gaps reach 2.2 eV, it fell short of all 14 measured coefficients, typically by a third."}, "notes": ["BoltzTraP2 interpolated the bands from 162 k-points that symmetry leaves distinct, and misses further points near the edges by about 1 meV.", "Each mass is that of one parabolic band with as many electrons and the same conductivity or Seebeck coefficient.", "The values without an axis are for grains of all orientations side by side. In so low a symmetry the axes are the conductivity's principal ones, which are found anew at each doping and temperature.", "While one sign of carrier conducts, the coefficient depends on how the relaxation time changes with energy, and not on its length. The second set of values has scattering in proportion to the density of states, which in doped crystals missed measurements by more, nearly always falling short, and sometimes had the wrong sign.", "Doping only moves the Fermi level in the static crystal's bands, which is crude at 10²¹ per cm³. Phonon drag and polarons are left out, and whether the crystal can be so doped or so heated isn't calculated.", "The remaining notes are on the crystal's structure and ground state.", "In our tests on compounds of Rh, Ir, Pd, Pt or Au with oxygen or a halogen, the gap in r²SCAN+rVV10 was typically 30 to 50% narrower than HSE06's, which may itself be too wide."], "caution": "Some of these results are doubtful; see the notes after them.", "structure": {"cell": {"a": 9.518, "b": 6.59, "c": 4.55, "beta": 100.8}, "sites": [["Pd", "2a", 0, 0, 0], ["S", "4i", 0.1966, 0, 0.6576], ["O", "4i", 0.1748, 0, 0.321], ["O", "4i", 0.3467, 0, 0.7636], ["O", "8j", 0.115, 0.1754, 0.7654]], "relaxed_in": "r²SCAN+rVV10", "starting_structure": "a calculated one from the Alexandria database"}, "values": {"net_doping_per_cm3": [1e+18, 1e+19, 1e+20, 1e+21], "seebeck_coefficient_microvolt_per_K": {"300 K": [-657, -460, -266, -106], "600 K": [-752, -554, -357, -169], "900 K": [-780, -596, -398, -203]}, "seebeck_coefficient_with_scattering_by_density_of_states_microvolt_per_K": {"300 K": [-586, -388, -196, -37], "600 K": [-686, -488, -292, -110], "900 K": [-733, -544, -347, -156]}, "seebeck_coefficient_by_axis_microvolt_per_K": {"best conducting": {"300 K": [-672, -475, -283, -128], "600 K": [-774, -575, -378, -189], "900 K": [-789, -611, -413, -216]}, "second": {"300 K": [-639, -441, -246, -69], "600 K": [-714, -516, -318, -126], "900 K": [-759, -563, -365, -170]}, "third": {"300 K": [-645, -447, -252, -79], "600 K": [-721, -522, -325, -131], "900 K": [-764, -569, -371, -176]}}, "conductivity_over_relaxation_time_1e18_per_ohm_m_s": {"300 K": [0.0071, 0.07, 0.68, 5.1], "600 K": [0.0045, 0.045, 0.44, 3.7], "900 K": [0.0032, 0.031, 0.31, 2.8]}, "conductivity_over_relaxation_time_by_axis_1e18_per_ohm_m_s": {"best conducting": {"300 K": [0.011, 0.11, 1.1, 9.4], "600 K": [0.0084, 0.084, 0.83, 7.6], "900 K": [0.0066, 0.065, 0.64, 6.0]}, "second": {"300 K": [0.0072, 0.072, 0.68, 4.3], "600 K": [0.0036, 0.036, 0.35, 2.6], "900 K": [0.0021, 0.021, 0.21, 1.7]}, "third": {"300 K": [0.0027, 0.027, 0.26, 1.7], "600 K": [0.0014, 0.014, 0.14, 1.1], "900 K": [0.00087, 0.0086, 0.084, 0.7]}}, "undoped_seebeck_coefficient_microvolt_per_K": {"900 K": 41}, "undoped_seebeck_coefficient_with_scattering_by_density_of_states_microvolt_per_K": {"900 K": -127}, "undoped_seebeck_coefficient_by_axis_microvolt_per_K": {"best conducting": {"900 K": 211}, "second": {"900 K": -786}, "third": {"900 K": -722}}, "undoped_conductivity_over_relaxation_time_1e18_per_ohm_m_s": {"900 K": 0.00053}, "undoped_conductivity_over_relaxation_time_by_axis_1e18_per_ohm_m_s": {"best conducting": {"900 K": 0.0013}, "second": {"900 K": 0.0002}, "third": {"900 K": 8.2e-05}}, "undoped_carriers_of_each_sign_per_cm3": {"900 K": 8.3e+16}, "fermi_level_above_the_conduction_band_bottom_eV": {"300 K": [-0.14, -0.08, -0.01, 0.07], "600 K": [-0.34, -0.22, -0.1, 0.03], "900 K": [-0.57, -0.39, -0.21, -0.02]}, "conductivity_mass_in_electron_masses": {"300 K": [4.0, 4.0, 4.1, 5.5], "600 K": [6.3, 6.3, 6.4, 7.6], "900 K": [8.9, 9.0, 9.1, 10]}, "seebeck_mass_in_electron_masses": {"300 K": [3.6, 3.6, 3.6, 3.9], "600 K": [3.7, 3.7, 3.7, 3.6], "900 K": [3.4, 3.4, 3.4, 3.3]}, "highest_power_factor_over_relaxation_time_1e10_W_per_m_K2_s": {"300 K": 6.5, "600 K": 11, "900 K": 11}, "doping_at_that_power_factor_per_cm3": {"300 K": 4e+20, "600 K": 9e+20, "900 K": 1e+21}, "seebeck_coefficient_at_that_power_factor_microvolt_per_K": {"300 K": -155, "600 K": -181, "900 K": -203}, "gap_of_these_bands_eV": 1.59}, "ground_state": {"method": "r²SCAN+rVV10", "program": "dft", "energy_above_hull_meV_per_atom": 0, "magnetic_order": "none"}, "notes_on_the_results": {"notes": ["The undoped crystal's own electrons and holes change the coefficient by 10 μV/K or more up to 10¹⁸ per cm³ at 900 K, and the second set's often at heavier doping and lower temperature too. Those values hang on the gap, and on giving electrons and holes the same relaxation time. r²SCAN usually makes a gap too narrow. HSE06 gives these bands a gap of 2.83 eV.", "The bands have a gap of 1.59 eV, against a gap of 1.59 eV without spin–orbit coupling.", "Within 0.3 eV of their bottom, the conduction bands have minima at the zone-boundary point k = (1, 0, −0.5) (one valley). Here k is in the reciprocal axes of the conventional cell. Valleys with a barrier of under 15 meV between them count as one.", "The undoped values hang on the gap, and the coefficient above all on the assumption that electrons and holes have the same relaxation time. At 900 K the two sets disagree even in its sign, so the bands alone don't settle it. At 900 K they hold only for a perfect crystal, since a real one's defects can outnumber so few carriers. At 900 K the coefficient can be tens of μV/K off, since the sums count no state over 18 kT from the Fermi level. At 300 and 600 K the gap is too wide for the sums to give them.", "The highest power factor is sought among the dopings of 10¹⁷ to 10²¹ per cm³ that give the coefficient the carriers' own sign, and leave the Fermi level within 0.5 eV of the gap. At 900 K it is still rising at one of those limits.", "The remaining notes are on the crystal's structure and ground state.", "Learned potentials relaxed some other structures of this formula and put them higher, and DFT didn't calculate them, so one may still be lower."]}, "run_times": {"this_property": ["r²SCAN single point, 2 runs (11 atoms): 9 s (64 k-points) and 20 s (288 k-points) on 4 vCPUs (AMD EPYC).", "r²SCAN single point with band energies (11 atoms, 64 k-points, bands at 137 k-points): 9 s on 16 vCPUs (AMD EPYC).", "r²SCAN single point with band energies (11 atoms, 64 k-points, bands at 21 k-points): 12 s on 4 vCPUs (AMD EPYC).", "r²SCAN+SOC single point with band energies, 2 runs (11 atoms, 64 k-points): 8 s (bands at 89 k-points) and 23 s (bands at 113 k-points) on 16 vCPUs.", "BoltzTraP2, band interpolation and Boltzmann transport (11 atoms, 7 bands, 162 irreducible k-points): 6 s on 4 vCPUs (AMD EPYC).", "BoltzTraP2, band interpolation and search for valleys (11 atoms, 7 bands, 162 irreducible k-points): 2 s on 4 vCPUs (AMD EPYC).", "Together these used 14 vCPU-minutes."]}}